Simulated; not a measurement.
{"formula": "C8H6Cl3NO", "space_group": "Pc", "property": "band gap", "method": {"name": "HSE06, without phonons or spin–orbit coupling, but for the values that name the coupling", "program": "dft", "known_error": "In our tests on crystals of molecules or rare-gas atoms, HSE06's gap was 2 to 4.6 eV narrower than our G₀W₀'s and 3.8 narrower than one measured band gap, though 0.3 above one edge of absorption."}, "notes": ["Coordinates of k are in the reciprocal axes of the conventional cell."], "values": {"band_gap_eV": 4.3, "gap_type": "indirect", "valence_top_at": "zone-boundary point k = (0, 0.5, 0)", "conduction_bottom_at": "zone-boundary point k = (0.5, 0, 0)", "least_direct_gap_eV": 4.56, "least_direct_gap_at": "zone-boundary point k = (0, 0.5, 0)", "band_gap_with_spin_orbit_eV": 4.3}, "structure": {"cell": {"a": 3.723, "b": 12.54, "c": 9.565, "beta": 102.02}, "sites": [["C", "2a", 0, 0.0062, 0], ["C", "2a", -0.0392, 0.111, 0.0711], ["C", "2a", 0.1827, 0.3713, 0.5808], ["C", "2a", 0.1885, 0.2659, 0.6249], ["C", "2a", 0.7941, 0.321, 0.3567], ["C", "2a", 0.7975, 0.2161, 0.4027], ["C", "2a", 0.9852, 0.3993, 0.4463], ["C", "2a", 0.996, 0.1865, 0.5373], ["H", "2a", 0.0683, 0.1749, 0.0147], ["H", "2a", 0.0909, 0.1105, 0.1841], ["H", "2a", 0.3341, 0.4313, 0.6503], ["H", "2a", 0.6406, 0.1565, 0.3347], ["H", "2a", 0.6688, 0.1262, 0.0644], ["H", "2a", 1.0119, 0.0683, 0.6917], ["O", "2a", 0.0295, 0.0008, 0.3747], ["N", "2a", 0.995, 0.0811, 0.585], ["Cl", "2a", 0.4445, 0.2325, 0.7913], ["Cl", "2a", 0.5464, 0.3532, 0.1889], ["Cl", "2a", 0.9791, 0.4694, 0.8935]], "relaxed_in": "r²SCAN+rVV10", "starting_structure": "a measured one from the Crystallography Open Database"}, "ground_state": {"method": "r²SCAN+rVV10", "program": "dft", "energy_above_hull_meV_per_atom": 240, "band_gap_eV": 3.51, "magnetic_order": "none"}, "notes_on_the_results": {"notes": ["Spin–orbit coupling doesn't change the gap in r²SCAN on this structure, and so is taken not to change HSE06's.", "The remaining notes are on the crystal's structure and ground state.", "Its volume ends 7% smaller than in the measured structure from which it began. The calculation leaves out thermal and zero-point expansion."]}, "run_times": {"this_property": ["HSE06 single point with band energies (38 atoms, 12 k-points, bands at 5 k-points): 28 s on 16 vCPUs (AMD EPYC).", "r²SCAN single point (38 atoms, 20 k-points): 20 s on 4 vCPUs (AMD EPYC).", "r²SCAN single point (38 atoms, 96 k-points): 14 s on 16 vCPUs (AMD EPYC).", "r²SCAN single point with band energies, 3 runs (38 atoms, 20 k-points): from 10 s (bands at 10 k-points) to 27 s (bands at 80 k-points) on 16 vCPUs (AMD EPYC), summing to 54 s.", "r²SCAN+SOC single point with band energies (38 atoms, 20 k-points, with a search for the band edges over many further k-points): 2.3 min on 16 vCPUs (Intel Xeon).", "Together these used 64 vCPU-minutes.", "Of these, the runs added for a study of the band edges with spin–orbit coupling (methods run: r²SCAN, r²SCAN+SOC) used 56 vCPU-minutes.", "A calculation may also rest on runs that weren't added for it."]}}